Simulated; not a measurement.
{"material": "RhPb on diamond(111)", "family": "contacts to diamond", "design": {"semiconductor": "diamond", "face": "(111)", "contact": "RhPb", "termination": null}, "name": "RhPb on diamond(111)", "semiconductor": "diamond", "semiconductor_face": "(111)", "contact": "RhPb", "contact_structure": "relaxed from COD 1537877", "contact_space_group": "P6/mmm", "spin": "none, so any magnetic order is left out", "terminating_element": null, "segregated_element": null, "method": "Periodic cells of alternating semiconductor and contact, each with two interfaces and its own orientation of the contact, which takes the strain. The learned potential PET-MAD chose each cell's endings and arrangement. Our DFT code then relaxed all but the semiconductor's middle in r²SCAN (PAW, 480 eV). A barrier joins r²SCAN's Fermi level to the bulk's HSE06 band edges through the electrostatic potential in that middle, with spin–orbit coupling in the valence edge. It and the interface energy are means of the cell's two interfaces. The interface energy is against the bulk semiconductor and the strained contact, whose strain energy is the learned potential's, at the chemical potentials given, which are in the middle of any range that is left free, and against the pure element for any added atoms. That with no reservoir has each cell at the potentials that favour it least, of those that the two crystals allow. A relaxation has settled once its forces are under 0.12 eV/Å and the next step promises under 0.03 eV, or once they are under 0.35 eV/Å and two steps have gained under 0.03 eV.", "check_against_measurements": {"summary": "This method failed its comparison with measurements on such contacts. Against published hole barriers of 38 contacts on bare or terminated diamond, it was 0.62 eV off (root mean square), and 0.31 eV too high on average. The difference between two contacts or terminations was 0.66 eV off, which ties with the 0.67 eV of predicting none. Compounds and interface energies are unchecked. That comparison came before terminated faces were made to keep their order, and a rerun of most of those cases was no better. The calculated gap is 5.30 eV, against a measured 5.47 (as quoted by Baumann and Nemanich, Journal of Applied Physics 83, 2072, 1998). So these values are this method's, and aren't known to be a real contact's.", "properties": {}}, "notes": ["with one cell, the barrier is that of the arrangement found, and another search could give a different one", "every interface is clean and at 0 K; the search lets the outer 3 to 4 Å of each crystal mix, which for a reactive metal can take up most or all of the contact, as that may be only 11 Å thick", "the search is short and can miss the lowest arrangement, and the barriers have no image lowering or band bending", "the k-mesh is shifted to leave out the zone's centre, so states at a band's very edge aren't sampled; a negative barrier means that the Fermi level lies in the band, and its size is rough", "VASP supplied the band edges' small steps from the k-mesh to the true extrema, and the spin–orbit shift"], "electron_barrier_eV": 4.04, "hole_barrier_eV": 1.26, "hse06_band_gap_eV": 5.3, "interface_energy_J_per_m2": 3.81, "interface_energy_with_no_reservoir_J_per_m2": 3.81, "values_are": "means over the cells", "cells_without_a_result": 0, "barrier_standard_error_eV": 0.14, "barrier_standard_error_is": "from the 0.14 eV by which such a contact's cells usually scatter", "chemical_potentials_against_the_elements_eV": {"C": 0.0, "Rh": -0.15, "Pb": -0.15}, "cells": [{"contact_face": "(11-20)", "contact_strains_percent": [1.9, -2.2], "area_angstrom2": 43.9, "formula": "C160Pb15Rh15", "electron_barrier_eV": 4.04, "hole_barrier_eV": 1.26, "interface_energy_J_per_m2": 3.81, "k_mesh": [6, 4, 1], "largest_force_eV_per_angstrom": 0.209, "relaxation_settled": true, "thickest_mixed_layer_angstrom": 0.0, "contact_atoms": 30, "contact_atoms_over_3.6_angstrom_from_the_semiconductors": 20, "structure_from_the_learned_potential": {"lattice_angstrom": [[0.0, 4.361, 0.0], [-10.071, 0.0, 0.0], [2.499, 1.825, 35.362]], "species": ["Rh", "Pb", "Pb", "Pb", "Rh", "Rh", "Pb", "Pb", "Pb", "Rh", "Rh", "C", "C", "C", "C", "C", "C", "C", "C", "C", "C", "C", "C", "C", "C", "C", "C", "C", "C", "C", "C", "C", "C", "C", "C", "C", "C", "C", "C", "C", "C", "C", "C", "C", "C", "C", "C", "C", "C", "C", "C", "C", "C", "C", "C", "C", "C", "C", "C", "C", "C", "C", "C", "C", "C", "C", "C", "C", "C", "C", "C", "C", "C", "C", "C", "C", "C", "C", "C", "C", "C", "C", "C", "C", "C", "C", "C", "C", "C", "C", "C", "C", "C", "C", "C", "C", "C", "C", "C", "C", "C", "C", "C", "C", "C", "C", "C", "C", "C", "C", "C", "C", "C", "C", "C", "C", "C", "C", "C", "C", "C", "C", "C", "C", "C", "C", "C", "C", "C", "C", "C", "C", "C", "C", "C", "C", "C", "C", "C", "C", "C", "C", "C", "C", "C", "C", "C", "C", "C", "C", "C", "C", "C", "C", "C", "C", "C", "C", "C", "C", "C", "C", "C", "C", "C", "C", "C", "C", "C", "C", "C", "Rh", "Rh", "Pb", "Pb", "Pb", "Rh", "Rh", "Pb", "Pb", "Pb", "Rh", "Rh", "Rh", "Pb", "Pb", "Pb", "Rh", "Rh", "Rh"], "cartesian_positions_angstrom": [[-4.742, 2.717, -15.951], [-9.78, 2.713, -15.86], [-3.051, 0.524, -15.879], [-6.417, 0.555, -15.688], [-2.127, 2.676, -14.456], [-7.346, 2.755, -14.3], [-8.693, 0.586, -13.229], [-4.608, 2.76, -13.018], [-1.891, 0.49, -12.808], [-0.009, 2.783, -12.239], [-6.228, 0.711, -12.218], [-3.784, 2.213, -10.565], [-2.504, 0.037, -10.552], [-6.293, 2.115, -10.52], [-8.866, 2.2, -10.513], [-5.085, 0.024, -10.511], [-7.508, 0.018, -10.515], [-1.197, 2.204, -10.502], [-10.06, 4.3, -10.486], [-7.553, 2.898, -10.155], [-2.51, 2.928, -10.149], [-3.781, 0.757, -10.135], [-8.804, 0.72, -10.112], [-5.04, 2.906, -10.098], [-1.241, 0.731, -10.064], [-6.299, 0.72, -9.934], [-10.064, 2.904, -9.914], [-2.516, 2.916, -8.499], [-3.779, 0.735, -8.501], [-5.037, 2.905, -8.485], [-7.552, 2.91, -8.484], [-1.253, 0.731, -8.473], [-8.812, 0.724, -8.474], [-6.297, 0.726, -8.423], [-10.072, 2.901, -8.405], [-3.776, 3.642, -7.999], [-2.521, 1.462, -7.992], [-6.291, 3.628, -7.962], [-1.266, 3.638, -7.957], [-7.559, 1.458, -7.964], [-5.031, 1.453, -7.969], [-8.808, 3.634, -7.959], [0.004, 1.444, -7.947], [-3.774, 3.636, -6.436], [-2.517, 1.459, -6.432], [-1.269, 3.636, -6.413], [-6.295, 3.627, -6.416], [-7.559, 1.458, -6.414], [-5.029, 1.458, -6.425], [-0.001, 1.447, -6.41], [-8.806, 3.635, -6.413], [-5.031, 4.361, -5.915], [-3.774, 2.182, -5.915], [-2.523, 0.007, -5.911], [-1.262, 2.179, -5.908], [-7.552, 0.001, -5.9], [-6.293, 2.179, -5.906], [-0.002, -0.002, -5.902], [-8.814, 2.18, -5.899], [-5.033, -0.002, -4.37], [-2.518, 0.002, -4.37], [-7.555, 4.362, -4.363], [-3.773, 2.184, -4.37], [-1.26, 2.18, -4.368], [-6.294, 2.179, -4.368], [-8.815, 2.181, -4.364], [-10.072, -0.004, -4.365], [-3.776, 0.728, -3.857], [-5.035, 2.905, -3.854], [-1.259, 0.726, -3.854], [-2.516, 2.91, -3.855], [-8.815, 0.727, -3.852], [-0.002, 2.906, -3.85], [-6.293, 0.726, -3.854], [-7.553, 2.906, -3.853], [-3.777, 0.727, -2.313], [-5.036, 2.907, -2.313], [-1.259, 0.727, -2.313], [-2.518, 2.907, -2.313], [-8.812, 0.727, -2.313], [0.0, 2.907, -2.313], [-6.294, 0.727, -2.313], [-7.553, 2.907, -2.313], [-2.518, 1.454, -1.799], [-3.777, 3.634, -1.799], [0.0, 1.454, -1.799], [-1.259, 3.634, -1.799], [-7.553, 1.454, -1.799], [-8.812, 3.634, -1.799], [-5.036, 1.454, -1.799], [-6.294, 3.634, -1.799], [-2.518, 1.454, -0.257], [-3.777, 3.634, -0.257], [0.0, 1.454, -0.257], [-1.259, 3.634, -0.257], [-7.553, 1.454, -0.257], [-8.812, 3.634, -0.257], [-5.036, 1.454, -0.257], [-6.294, 3.634, -0.257], [-1.259, 2.18, 0.257], [-2.518, 4.361, 0.257], [-8.812, 2.18, 0.257], [0.0, 4.361, 0.257], [-6.294, 2.18, 0.257], [-7.553, 4.361, 0.257], [-3.777, 2.18, 0.257], [-5.036, 4.361, 0.257], [-1.259, 2.18, 1.799], [-2.518, 4.361, 1.799], [-8.812, 2.18, 1.799], [0.0, 4.361, 1.799], [-6.294, 2.18, 1.799], [-7.553, 4.361, 1.799], [-3.777, 2.18, 1.799], [-5.036, 4.361, 1.799], [0.0, 2.907, 2.313], [-1.259, 0.727, 2.313], [-7.553, 2.907, 2.313], [-8.812, 0.727, 2.313], [-5.036, 2.907, 2.313], [-6.294, 0.727, 2.313], [-2.518, 2.907, 2.313], [-3.777, 0.727, 2.313], [-0.004, 2.904, 3.858], [-1.26, 0.723, 3.861], [-7.551, 2.913, 3.851], [-8.815, 0.729, 3.858], [-5.033, 2.905, 3.847], [-6.291, 0.73, 3.849], [-2.523, 2.906, 3.86], [-3.778, 0.733, 3.851], [-7.55, 1.462, 4.357], [-5.04, 1.453, 4.359], [-6.281, 3.634, 4.358], [-8.82, 3.632, 4.363], [-3.782, 3.646, 4.364], [-2.514, 1.45, 4.368], [-1.261, 3.629, 4.381], [-0.004, 1.45, 4.379], [-7.55, 1.457, 5.896], [-6.282, 3.634, 5.901], [-8.82, 3.633, 5.902], [-2.51, 1.453, 5.91], [-5.042, 1.457, 5.9], [-3.777, 3.647, 5.908], [-0.002, 1.442, 5.938], [-1.263, 3.621, 5.944], [-7.551, 4.357, 6.357], [-3.779, 2.184, 6.364], [-8.806, 2.18, 6.421], [-5.034, 0.01, 6.429], [-6.294, 2.185, 6.418], [-2.52, 0.004, 6.433], [-0.002, 4.348, 6.442], [-1.259, 2.169, 6.451], [-7.55, 4.365, 7.866], [-3.786, 2.189, 7.88], [-8.799, 2.178, 8.015], [-2.524, 0.005, 8.048], [-6.29, 2.191, 8.056], [-1.272, 2.151, 8.085], [-10.072, 4.335, 8.091], [-5.047, 0.015, 8.101], [-7.546, 2.966, 8.435], [-8.757, 0.704, 8.446], [-6.357, 0.715, 8.469], [-4.993, 2.893, 8.46], [-2.575, 2.887, 8.461], [-3.781, 0.793, 8.465], [-10.064, 2.866, 8.499], [-1.267, 0.695, 8.519], [-3.715, 2.214, 10.182], [-7.572, 0.131, 10.19], [-9.465, 2.425, 10.754], [-2.106, 0.156, 10.958], [-6.189, 2.323, 11.179], [-4.83, 0.156, 12.247], [-9.693, 0.242, 12.406], [-3.915, 2.355, 13.64], [-0.55, 2.387, 13.828], [-7.28, 0.186, 13.808], [-2.241, 0.195, 13.904], [-9.779, 0.194, 15.257], [-4.795, 0.183, 15.186], [-2.275, 0.178, 16.654], [-8.901, 2.369, 16.656], [-5.55, 2.368, 16.657], [-7.258, 0.189, 16.661], [-4.791, 0.194, 18.125], [-9.783, 0.184, 18.054]]}, "structure_relaxed_in_r2scan": {"lattice_angstrom": [[0.0, 4.361, 0.0], [-10.071, 0.0, 0.0], [2.524, 1.813, 35.23]], "species": ["Rh", "Pb", "Pb", "Pb", "Rh", "Rh", "Pb", "Pb", "Pb", "Rh", "Rh", "C", "C", "C", "C", "C", "C", "C", "C", "C", "C", "C", "C", "C", "C", "C", "C", "C", "C", "C", "C", "C", "C", "C", "C", "C", "C", "C", "C", "C", "C", "C", "C", "C", "C", "C", "C", "C", "C", "C", "C", "C", "C", "C", "C", "C", "C", "C", "C", "C", "C", "C", "C", "C", "C", "C", "C", "C", "C", "C", "C", "C", "C", "C", "C", "C", "C", "C", "C", "C", "C", "C", "C", "C", "C", "C", "C", "C", "C", "C", "C", "C", "C", "C", "C", "C", "C", "C", "C", "C", "C", "C", "C", "C", "C", "C", "C", "C", "C", "C", "C", "C", "C", "C", "C", "C", "C", "C", "C", "C", "C", "C", "C", "C", "C", "C", "C", "C", "C", "C", "C", "C", "C", "C", "C", "C", "C", "C", "C", "C", "C", "C", "C", "C", "C", "C", "C", "C", "C", "C", "C", "C", "C", "C", "C", "C", "C", "C", "C", "C", "C", "C", "C", "C", "C", "C", "C", "C", "C", "C", "C", "Rh", "Rh", "Pb", "Pb", "Pb", "Rh", "Rh", "Pb", "Pb", "Pb", "Rh", "Rh", "Rh", "Pb", "Pb", "Pb", "Rh", "Rh", "Rh"], "cartesian_positions_angstrom": [[-4.837, 2.707, -15.825], [-9.826, 2.709, -15.779], [-3.168, 0.523, -15.801], [-6.521, 0.556, -15.668], [-2.153, 2.669, -14.455], [-7.369, 2.766, -14.224], [-8.703, 0.59, -13.13], [-4.661, 2.792, -12.99], [-1.902, 0.481, -12.793], [-0.04, 2.781, -12.264], [-6.21, 0.683, -12.247], [-3.788, 2.214, -10.533], [-2.516, 0.044, -10.562], [-6.296, 2.113, -10.519], [-8.873, 2.197, -10.532], [-5.088, 0.024, -10.512], [-7.505, 0.018, -10.512], [-1.204, 2.2, -10.508], [-10.068, 4.294, -10.493], [-7.561, 2.895, -10.156], [-2.51, 2.932, -10.152], [-3.792, 0.753, -10.121], [-8.811, 0.715, -10.118], [-5.05, 2.91, -10.099], [-1.248, 0.728, -10.065], [-6.3, 0.722, -9.924], [-10.07, 2.9, -9.917], [-2.512, 2.909, -8.502], [-3.782, 0.738, -8.505], [-5.04, 2.911, -8.489], [-7.555, 2.904, -8.492], [-1.247, 0.731, -8.48], [-8.809, 0.722, -8.483], [-6.298, 0.726, -8.421], [-10.068, 2.905, -8.417], [-3.773, 3.641, -8.005], [-2.517, 1.456, -7.996], [-6.298, 3.629, -7.969], [-1.26, 3.637, -7.966], [-7.557, 1.454, -7.967], [-5.035, 1.459, -7.968], [-8.807, 3.632, -7.961], [0.006, 1.451, -7.953], [-3.772, 3.638, -6.439], [-2.515, 1.456, -6.434], [-1.263, 3.637, -6.423], [-6.292, 3.626, -6.423], [-7.556, 1.457, -6.418], [-5.027, 1.458, -6.424], [0.002, 1.448, -6.413], [-8.805, 3.638, -6.413], [-5.031, 4.361, -5.919], [-3.771, 2.185, -5.921], [-2.517, 0.002, -5.916], [-1.26, 2.183, -5.911], [-7.548, -0.0, -5.907], [-6.292, 2.179, -5.909], [-0.0, 0.001, -5.904], [-8.809, 2.181, -5.904], [-5.032, -0.002, -4.372], [-2.518, 0.004, -4.37], [-7.55, 4.363, -4.366], [-3.773, 2.182, -4.375], [-1.259, 2.184, -4.367], [-6.292, 2.179, -4.367], [-8.81, 2.181, -4.364], [-10.071, -0.001, -4.365], [-3.776, 0.729, -3.856], [-5.032, 2.906, -3.857], [-1.258, 0.731, -3.856], [-2.519, 2.91, -3.857], [-8.811, 0.726, -3.853], [0.002, 2.908, -3.853], [-6.29, 0.726, -3.855], [-7.551, 2.909, -3.853], [-3.777, 0.727, -2.313], [-5.036, 2.907, -2.313], [-1.259, 0.727, -2.313], [-2.518, 2.907, -2.313], [-8.812, 0.727, -2.313], [0.0, 2.907, -2.313], [-6.294, 0.727, -2.313], [-7.553, 2.907, -2.313], [-2.518, 1.454, -1.799], [-3.777, 3.634, -1.799], [0.0, 1.454, -1.799], [-1.259, 3.634, -1.799], [-7.553, 1.454, -1.799], [-8.812, 3.634, -1.799], [-5.036, 1.454, -1.799], [-6.294, 3.634, -1.799], [-2.518, 1.454, -0.257], [-3.777, 3.634, -0.257], [0.0, 1.454, -0.257], [-1.259, 3.634, -0.257], [-7.553, 1.454, -0.257], [-8.812, 3.634, -0.257], [-5.036, 1.454, -0.257], [-6.294, 3.634, -0.257], [-1.259, 2.18, 0.257], [-2.518, 4.361, 0.257], [-8.812, 2.18, 0.257], [0.0, 4.361, 0.257], [-6.294, 2.18, 0.257], [-7.553, 4.361, 0.257], [-3.777, 2.18, 0.257], [-5.036, 4.361, 0.257], [-1.259, 2.18, 1.799], [-2.518, 4.361, 1.799], [-8.812, 2.18, 1.799], [0.0, 4.361, 1.799], [-6.294, 2.18, 1.799], [-7.553, 4.361, 1.799], [-3.777, 2.18, 1.799], [-5.036, 4.361, 1.799], [0.0, 2.907, 2.313], [-1.259, 0.727, 2.313], [-7.553, 2.907, 2.313], [-8.812, 0.727, 2.313], [-5.036, 2.907, 2.313], [-6.294, 0.727, 2.313], [-2.518, 2.907, 2.313], [-3.777, 0.727, 2.313], [-0.001, 2.91, 3.859], [-1.255, 0.722, 3.859], [-7.551, 2.91, 3.852], [-8.813, 0.73, 3.857], [-5.035, 2.908, 3.852], [-6.292, 0.729, 3.85], [-2.514, 2.904, 3.862], [-3.776, 0.722, 3.853], [-7.549, 1.462, 4.359], [-5.038, 1.451, 4.362], [-6.286, 3.634, 4.364], [-8.816, 3.635, 4.366], [-3.775, 3.636, 4.365], [-2.512, 1.445, 4.366], [-1.258, 3.631, 4.384], [-0.0, 1.454, 4.374], [-7.549, 1.461, 5.898], [-6.289, 3.636, 5.912], [-8.811, 3.631, 5.911], [-2.513, 1.448, 5.911], [-5.035, 1.451, 5.91], [-3.78, 3.638, 5.911], [-0.0, 1.45, 5.936], [-1.259, 3.628, 5.951], [-7.55, 4.368, 6.361], [-3.777, 2.181, 6.364], [-8.803, 2.176, 6.426], [-5.034, 0.003, 6.44], [-6.288, 2.183, 6.428], [-2.525, -0.002, 6.436], [0.006, 4.357, 6.445], [-1.262, 2.17, 6.453], [-7.553, 4.366, 7.861], [-3.783, 2.189, 7.868], [-8.804, 2.18, 8.011], [-2.539, -0.001, 8.044], [-6.298, 2.186, 8.061], [-1.278, 2.156, 8.068], [-10.066, 4.339, 8.096], [-5.044, 0.005, 8.104], [-7.551, 2.972, 8.438], [-8.757, 0.706, 8.451], [-6.355, 0.705, 8.476], [-4.993, 2.883, 8.46], [-2.573, 2.887, 8.457], [-3.785, 0.798, 8.462], [-10.072, 2.866, 8.505], [-1.276, 0.693, 8.477], [-3.693, 2.226, 10.193], [-7.594, 0.125, 10.208], [-9.458, 2.427, 10.736], [-2.142, 0.117, 10.934], [-6.186, 2.316, 11.077], [-4.844, 0.141, 12.164], [-9.707, 0.239, 12.396], [-4.0, 2.351, 13.61], [-0.647, 2.385, 13.748], [-7.308, 0.199, 13.727], [-2.316, 0.2, 13.78], [-9.929, 0.183, 15.226], [-4.833, 0.176, 15.128], [-2.358, 0.181, 16.586], [-8.95, 2.36, 16.59], [-5.617, 2.36, 16.587], [-7.342, 0.18, 16.6], [-4.812, 0.184, 18.037], [-9.947, 0.176, 17.941]]}}], "run_times": ["structure search with the learned potential PET-MAD (190 atoms): 1,046 s on 16 vCPUs (AMD EPYC).", "r²SCAN relaxation in our DFT code (190 atoms): 757 s on 16 vCPUs (AMD EPYC).", "r²SCAN single point in our DFT code (190 atoms): 421 s on 16 vCPUs (AMD EPYC)."]}